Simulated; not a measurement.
{"formula": "YCoRu2Ga4", "space_group": "R-3m", "property": "electric field gradients and quadrupole couplings", "method": {"name": "r²SCAN", "program": "dft", "known_error": "In our tests on 74 crystals, none a known magnet or with a U, 83 quadrupole couplings lay typically 10% from the measured ones, but small ones can be far off, and in four salts with nearly degenerate d orbitals Fe's Mössbauer splittings were mostly 1.6 to 3 times too large."}, "notes": ["The gradients are for atoms at rest. Vzz is the tensor's principal value of largest size. A coupling is the size of eQVzz/h, for the isotope's tabulated quadrupole moment Q (Stone, IAEA, INDC(NDS)-0833, 2021). A site's number counts its element's sites in the structure's order.", "The gradients are those of the magnetic state, whose order, uneven filling of the orbitals or slight distortion can give a site a gradient or an asymmetry that the structure's symmetry forbids. Where it makes a site's atoms differ, the largest is given. An NQR line leaves out the hyperfine field of that order, which would split it.", "The remaining notes are on the crystal's structure and ground state.", "r²SCAN puts the magnetic metals Cr, Fe and Co too low in energy beside many of their compounds, so one that has been made can seem unstable, most of all where that element is among its competing phases."], "caution": "Some of these results are doubtful; see the notes after them.", "values": {"sites": {"Y": {"Vzz_1e21_V_per_m2": -0.68, "asymmetry": 0.02}, "Co": {"Vzz_1e21_V_per_m2": -2.01, "asymmetry": 0.03, "isotope": "59Co", "quadrupole_coupling_size_MHz": 20.4, "highest_NQR_line_MHz": 4.36}, "Ru": {"Vzz_1e21_V_per_m2": null}, "Ga1": {"Vzz_1e21_V_per_m2": 1.88, "asymmetry": 0.03, "Vzz_axis": "along c (towards a neighbouring Ru)", "isotope": "69Ga", "quadrupole_coupling_size_MHz": 7.77, "highest_NQR_line_MHz": 3.89}, "Ga2": {"Vzz_1e21_V_per_m2": 4.29, "asymmetry": 0.01, "Vzz_axis": "along c (towards a neighbouring Co)", "isotope": "69Ga", "quadrupole_coupling_size_MHz": 17.7, "highest_NQR_line_MHz": 8.86}}}, "structure": {"cell": {"a": 4.166, "c": 25.15}, "sites": [["Y", "3a", 0, 0, 0], ["Co", "3b", 0, 0, 0.5], ["Ru", "6c", 0, 0, 0.2363], ["Ga", "6c", 0, 0, 0.1338], ["Ga", "6c", 0, 0, 0.4033]], "relaxed_in": "r²SCAN", "starting_structure": "a calculated one from the Alexandria database"}, "ground_state": {"method": "r²SCAN", "program": "dft", "energy_above_hull_meV_per_atom": 110, "magnetic_order": "antiferromagnetic"}, "notes_on_the_results": {"notes": ["In 10²¹ V/m², Vzz comes out as −0.2 (asymmetry 0.84) at Ru. That isn't given as a value, since it changes much with the k-points.", "By Löwdin's projections, Ga1's p orbital along the axis of Vzz holds 0.71 electrons, and the two across it 0.76 each on average; Ga2's p orbital along the axis of Vzz holds 0.77 electrons, and the two across it 0.77 each on average. These counts move charge from anions to cations, so they compare only between sites with like neighbours, and to about 0.03 electron. In our tests an imbalance of under 0.2 electron followed the gradient poorly.", "At Y and Co, a coarser mesh of k-points may change the gradient by up to a quarter, or by 0.04 × 10²¹ V/m² where it is small.", "Where the asymmetry is near 1, Vzz's sign and axis say little.", "The remaining notes are on the crystal's structure and ground state.", "Only some starts reach its moments, and DFT often gives such a metal moments that the real one lacks, so this one's may not be real."]}, "run_times": {"this_property": ["r²SCAN single point with electric field gradients, 2 runs (16 atoms, spin-polarised): 34 s (320 k-points) and 85 s (770 k-points) on 16 vCPUs (AMD EPYC).", "r²SCAN single point (16 atoms, 400 k-points, spin-polarised): 76 s on 16 vCPUs (AMD EPYC).", "Together these used 52 vCPU-minutes."]}}